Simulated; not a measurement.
{"formula": "TlTaSe3", "space_group": "Pnma", "property": "orbital make-up of the electronic states", "method": {"name": "r²SCAN+rVV10, with Löwdin's projections of the states", "program": "our DFT code", "known_error": "In our tests on 61 crystals, our DFT code and VASP agreed within 0.05 eV on a centre and 1 point on a share nine times in ten, but another choice of orbitals often changes a share by 10 to 60% of itself, and typically moves a centre by 0.1 eV, or by 0.3 for an early metal's d and 0.7 for a metal's p."}, "notes": ["Our DFT code projects the states on free atoms' orbitals, made orthogonal by Löwdin's method, and our own script averages over energy, so counts and shares are approximate.", "A shell's centre is the mean energy of the middle 80% of its filled states, over all its element's atoms, and its marks are the means around their 10% and 90% points. Its count includes its share of the bonds, so a formally empty shell has one too.", "Energies are from the valence-band top, and states are counted down to −17 eV. A shell may have gaps between its marks, so its centre is a mean and needn't be a level. Weight in a distant band can pull a mark far out, and the centre too.", "The shares of the highest filled and the lowest empty state are means over any states that are degenerate with them. Those within 0.3 eV can differ, since a flatter band nearby can outweigh that state.", "The rest of the states lies in shells that aren't named, such as most elements' outer s, or in no orbital, as between the atoms. Most metals' empty p shells aren't projected on, so their neighbours' counts and shares take in part of that weight.", "These states are calculated without spin–orbit coupling, which would split Se 4p, Ta 5d and Tl 6p."], "caution": "The crystal's structure or ground state is in some doubt; see the notes after the results.", "values": {"filled_shells": {"Tl 6s": {"electrons_per_atom": 1.8, "centre_eV": -4.56, "lower_mark_eV": -6.4, "upper_mark_eV": -1.3}, "Tl 6p": {"electrons_per_atom": 1.0, "centre_eV": null, "lower_mark_eV": null, "upper_mark_eV": -1.4}, "Ta 5d": {"electrons_per_atom": 3.6, "centre_eV": null, "lower_mark_eV": null, "upper_mark_eV": -1.2}, "Se 4p": {"electrons_per_atom": 4.4, "centre_eV": -2.61, "lower_mark_eV": -4.8, "upper_mark_eV": -0.8}}, "shares_within_0.3_eV_of_the_valence_band_top_percent": {"Se 4p": 80, "Ta 5d": 9, "Tl 6s": 8, "Tl 6p": 1, "the rest": 2}, "shares_within_0.3_eV_of_the_conduction_band_bottom_percent": {"Ta 5d": 65, "Se 4p": 27, "Tl 6p": 2, "the rest": 6}, "shares_of_the_highest_filled_state_percent": {"Se 4p": 62, "Ta 5d": 18, "Tl 6s": 15, "Tl 6p": 2, "the rest": 3}, "shares_of_the_lowest_empty_state_percent": {"Ta 5d": 72, "Se 4p": 20, "Tl 6p": 2, "the rest": 6}}, "structure": {"cell": {"a": 9.546, "b": 3.633, "c": 14.813}, "sites": [["Tl", "4c", -0.0225, 0.25, 0.1714], ["Ta", "4c", 0.1627, 0.25, 0.5714], ["Se", "4c", 0.027, 0.25, 0.3996], ["Se", "4c", 0.1825, 0.25, -0.0009], ["Se", "4c", 0.257, 0.25, 0.7197]], "relaxed_in": "r²SCAN+rVV10", "starting_structure": "a calculated one from the Materials Project"}, "ground_state": {"method": "r²SCAN+rVV10", "program": "our DFT code", "energy_above_hull_meV_per_atom": 0, "magnetic_order": "none"}, "notes_on_the_results": {"notes": ["Part of Tl 6p lies far down, among the s bands, which pull its lower mark down to −13.0 eV, and can pull its centre too, which comes out at −5.26 eV, so neither is given as a value.", "Part of Ta 5d lies far down, among the s bands, which pull its lower mark down to −9.1 eV, and can pull its centre too, which comes out at −3.20 eV, so neither is given as a value.", "The remaining notes are on the crystal's structure and ground state.", "The ground state's band edges weren't searched for again with spin–orbit coupling, so its gap with that may be too wide.", "In r²SCAN+rVV10, a gap as narrow as this crystal's is often half the real one, or less."]}, "run_times": {"this_property": ["Our DFT code, r²SCAN+rVV10 single point with density of states (20 atoms, 72 k-points, 360-point k-mesh for the density of states): 70 s on 16 vCPUs (AMD EPYC)."]}}